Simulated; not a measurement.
{"formula": "Ag6Sn", "space_group": "R-3m", "property": "plasma frequency and Fermi velocity", "method": {"name": "r²SCAN", "program": "The DFT code and BoltzTraP2 26.3.1", "known_error": "In our tests on 28 metals, its plasma frequencies missed the measured ones by 13% in the median and were mostly too high, most of all in the magnets Fe and FeSn, at 1.7 and 2.6 times the measured."}, "notes": ["BoltzTraP2 interpolated the bands from 168 irreducible k-points. The sums over the Fermi surface are at 300 K, without spin–orbit coupling. The plasma frequency is Drude's, unscreened. All electrons are taken to have one mean free path λ, which isn't calculated. Correlations that make electrons heavier are left out.", "The remaining notes are on the crystal's structure and ground state.", "r²SCAN puts grey tin, the reference for Sn, about 0.1 eV per atom too far below white tin, the metal (against the real difference in Mehl et al., arXiv:2010.07168). So a metal's formation energy can be about 0.1 eV too high for each Sn atom, as our fit to measured intermetallics also finds, with a wide scatter. That changes its energy above the hull only where elemental Sn is a competing phase."], "structure": {"cell": {"a": 4.687, "c": 20.115}, "sites": [["Ag", "6c", 0, 0, 0.1443], ["Ag", "6c", 0, 0, 0.285], ["Ag", "6c", 0, 0, 0.4308], ["Sn", "3a", 0, 0, 0]], "relaxed_in": "r²SCAN", "starting_structure": "a calculated one from the Alexandria database"}, "values": {"plasma_frequency_eV": 7.11, "rms_fermi_velocity_1e5_m_per_s": 11.7, "resistivity_times_mean_free_path_1e-16_ohm_m2": 11.7, "lowest_plasma_frequency_eV": 6.93, "highest_plasma_frequency_eV": 7.2, "resistivity_times_mean_free_path_along_best_axis_1e-16_ohm_m2": 11.3, "resistivity_times_mean_free_path_along_worst_axis_1e-16_ohm_m2": 12.6}, "ground_state": {"method": "r²SCAN", "program": "dft", "energy_above_hull_meV_per_atom": 37, "magnetic_order": "none"}, "notes_on_the_results": {"notes": ["The plasma frequency is 7.20 eV in the ab plane and 6.93 along c, with a root mean square of 7.11. On their own k-mesh, these sums have 0.26 states per eV and atom at the Fermi level.", "The resistivity times λ is 11.3 × 10⁻¹⁶ Ω m² in the ab plane and 12.6 along c, with a harmonic mean of 11.7."]}, "run_times": {"this_property": ["r²SCAN single point with band energies, 2 runs (7 atoms, 392 k-points): 16 s (bands at 72 k-points) and 23 s (bands at 168 k-points) on 4 vCPUs (Intel Xeon).", "r²SCAN single point with band energies (7 atoms, 392 k-points, bands at 320 k-points): 16 s on 16 vCPUs (Intel Xeon).", "BoltzTraP2, band interpolation and Boltzmann transport, 2 runs (7 atoms, 5 bands): 10 s (72 irreducible k-points) and 10 s (168 irreducible k-points) on 4 vCPUs (Intel Xeon).", "Together these used 8.2 vCPU-minutes."]}}